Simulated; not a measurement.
{"material": "amorphous Ta₀.₉Al₀.₁O₂.₄ on GaN", "family": "amorphous insulators on GaN and silicon carbide", "design": {"channel": "GaN", "host": "Ta", "guest": "Al", "share": 0.1, "nitrogen": 0}, "what": "band alignment of amorphous Ta₀.₉Al₀.₁O₂.₄ on GaN(0001)", "method": "The line-up is the mean of 10 stacks in r²SCAN, and the insulator's edges are the median of 6 vibrating cells in dielectric-dependent PBE0. All were quenched with the learned potential PET-MAD. The channel's edges are HSE06's, with spin–orbit coupling. The code is our DFT code, but for the channel's lattice and spin–orbit shift and the permittivity, which are VASP's. The interfaces are abrupt, with no interlayer. A stack has a gap if r²SCAN gives it over 0.3 eV at its one k-point. The others are averaged in, and the barriers are unsound if they are the majority. The optical permittivity is from r²SCAN in VASP.", "check_against_measurements": {"summary": "Barriers for holes were compared with 18 photoemission values from three groups, mostly of simple oxides on GaN. A change of insulator within one group's values was 0.63 eV off, against 1.03 eV for predicting no change, but among the metal oxides alone it was hardly better than predicting no change. Barriers for electrons failed the same check (1.6 eV off, no better than no change), and oxynitrides, the interface's own dipole and the other properties are unchecked.", "properties": {"barrier for holes": {"bar": "missed, with an error in a change of 0.63 eV, where 0.5 was allowed and predicting no change gives 1.03", "least_change_taken_as_resolved": "0.65 eV"}}, "failed": {"barrier for electrons": "an error in a change of 1.63 eV, against a bar of 0.50 and 1.60 for predicting no change"}}, "known_limit": "Against 12 measured cases on GaN and SiC, ten of this method's conduction edges were within about 0.8 eV, as often high as low. MgO's was about 3 eV too low, and that of an oxide of Al and Ti 1.5 eV too high. So a change in the barrier for electrons between insulators was no better than predicting none.", "caveats": ["By our own rule, a cell is partly crystallised if its cations' strongest Bragg peak is over half a perfect crystal's. Glassy ones have 0.15 to 0.4 of it, and some lie between.", "The hybrid's gaps of these glasses can miss those of real films by about 2 eV either way. Silica's is 9.9 eV against a measured 8.9 (Afanas'ev and Stesmans, 2000), and MgO's barriers on GaN are 2.3 eV for holes and 0.1 for electrons, against a measured 1.2 and 2.8 (Supardan and colleagues, 2019)."], "against_photoemission": "This very pair wasn't compared. In the check's Ta₂O₅ on GaN, the insulator's conduction edge over the channel's valence edge is 0.78 eV above one group's measured value, and the barrier for holes is 0.44 eV above one group's measured value. This design may miss by another amount.", "percent_of_stacks_with_a_gap": 100.0, "channel_gap_ev": 3.154, "values": {"electron_barrier_ev": 1.315, "hole_barrier_ev": 1.278, "insulator_gap_ev": 5.748, "density_g_cm3": 6.533, "optical_permittivity": 3.785}, "standard_errors_of_sampling": {"electron_barrier_ev": 0.086, "hole_barrier_ev": 0.092, "insulator_gap_ev": 0.072, "density_g_cm3": 0.04, "optical_permittivity": 0.044}, "partly_crystallised_but_counted_with_the_rest": {"stacks": "0 of 10", "cells_of_the_glass": "0 of 6"}, "definitions": "The barrier for holes is the channel's valence edge less the insulator's, and that for electrons is the insulator's conduction edge less the channel's. By our own rule, the glass's valence edge passes over one filled level for every 20 anions, which in oxides usually puts it 0.2 to 0.7 eV under the highest, and with nitrogen can put it further. Its conduction edge passes over up to as many empty levels that are spread over fewer than ten atoms.", "run_times": ["r²SCAN and HSE06 on the channel's crystal in our DFT code (4 atoms): 11 s on 16 vCPUs (Intel Xeon).", "melt, quench and vibrations of the glass with PET-MAD, 6 runs (102 atoms): 797 to 1,451 s each on 4 vCPUs (AMD EPYC, Intel Xeon).", "r²SCAN relaxation of the glass in our DFT code, 6 runs (102 atoms): 92 to 294 s each on 16 vCPUs (AMD EPYC).", "levels of the glass in our DFT code, once with HSE06 and twice with dielectric-dependent PBE0, 6 runs (102 atoms): 207 to 438 s each on 16 vCPUs (AMD EPYC, Intel Xeon).", "melt and quench of the insulator on the channel with PET-MAD, 10 runs (279 atoms): 1,148 to 1,778 s each on 16 vCPUs (AMD EPYC, Intel Xeon).", "r²SCAN relaxation of the stack in our DFT code, 10 runs (369 atoms): 401 to 1,709 s each on 16 vCPUs (AMD EPYC, Intel Xeon)."]}